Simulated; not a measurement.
{"formula": "InMo6S8", "space_group": "R-3", "property": "surface energy and work function", "of": {"face": "(1 0 -1 1)", "termination": "half a plane of In, with S at 0.84 Å beneath it as cut"}, "method": {"name": "r²SCAN on a slab", "program": "dft", "known_error": "In our r²SCAN tests, work functions were 0.2 eV too low on average and up to 0.7 (37 faces of 16 crystals), and five elements' mean surface energies within 21% of measurement; compounds' are untested."}, "notes": ["The surface stress is rough: in our test on one face of a metal, it went from 0.8 to 1.9 N/m with the mesh and the thickness.", "The cut leaves half of one plane on each side, and a face that ends in a whole plane can have very different values.", "The cut breaks 4.7 Mo–S (2.55 Å), 2.3 In–S (2.53 Å) and 2.3 Mo–Mo (3.26 Å) bonds per nm², besides 7.0 In–S (3.15 Å) contacts, for the two new faces together.", "The slab is bare and stoichiometric. A learned potential (PET-OMat) chose its cut and starting positions, from which r²SCAN relaxed it, with its middle held. A reconstruction may have been missed, and no other thickness was tried."], "structure": {"cell": {"a": 9.405, "c": 10.905}, "sites": [["In", "3a", 0, 0, 0], ["Mo", "18f", 0.0159, 0.1726, 0.399], ["S", "6c", 0, 0, 0.2317], ["S", "18f", 0.0117, 0.3848, 0.2558]], "relaxed_in": "r²SCAN", "starting_structure": "a calculated one from the Materials Project", "slab": {"atoms": 60, "thickness_A": 13.1, "surface_cell": {"a": 9.07, "b": 9.4, "gamma": 90.0}}}, "values": {"surface_energy_J_per_m2": 0.41, "work_function_eV": 4.87, "tensile_surface_stress_averaged_over_directions_N_per_m": 0.0, "outer_atoms_move_out_from_slab_middle_A": {"In": 0.1}}, "ground_state": {"method": "r²SCAN", "program": "dft", "energy_above_hull_meV_per_atom": 13, "magnetic_order": "none"}, "notes_on_the_results": {"notes": ["Another cut of this face gives 0.41 J/m², as the mean of its two sides."]}, "run_times": {"this_property": ["The learned potential PET-OMat, first guess at the structure, which DFT may not use (15 atoms): 11 s on 4 vCPUs (AMD EPYC).", "The learned potential PET-OMat, screening and relaxations of candidate slabs, 3 runs (at most 112 atoms): from 1.7 min (1 face) to 7.6 min (14 faces) on 16 vCPUs, summing to 11 min.", "r²SCAN relaxation in a fixed cell, 4 runs (cell with vacuum): from 73 s (45 atoms, 24 k-points, 8 steps) to 1.8 min (60 atoms, 16 k-points, 9 steps) on 16 vCPUs (AMD EPYC), summing to 5.8 min.", "r²SCAN single point, 8 runs: from 40 s (15 atoms, 756 k-points) to 1.9 min (30 atoms, 81 k-points, cell with vacuum) on 16 vCPUs (AMD EPYC), summing to 9.3 min.", "Together these used 7.0 vCPU-hours.", "These runs were for 4 cuts of its faces together."]}}